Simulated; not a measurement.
{"formula": "ZnZr4N3", "space_group": "P6_3/mmc", "property": "relaxed structure and formation energy", "method": {"name": "r²SCAN", "program": "dft", "known_error": "On compounds other than oxides and halides in our tests, it missed measured formation enthalpies by 0.06 eV per atom and volumes by 1.6% on average. Its competing phases and elements may have used any of our builds. Put on one zero, their energies agreed within 0.13 meV per atom in nine of ten, but about one magnetic run in fifty ended in another state."}, "notes": ["A learned potential took the relaxation's first steps, and DFT finished it. No distortion of lower symmetry was looked for, except any that an order of spins or orbitals brings, so the crystal may be unstable against one.", "The hull is built from a list of measured and predicted phases of these elements, in the same method. Most of those were relaxed by a learned potential and then loosely by DFT, which in a few left the potential's cell as it was.", "In our tests the cohesive energies of 22 transition metals missed by 0.4 eV per atom on average, and a compound carries its elements' errors in proportion.", "The states at the Fermi level are averaged over about 0.1 eV.", "A label such as Zr1 counts that element's sites, in the structure's order.", "The formation energy is relative to hcp Zn, ω-Zr (lower in r²SCAN than its usual form) and N₂ molecules.", "Our list of phases has no other structure of this formula, so none was compared."], "structure": {"cell": {"a": 3.258, "c": 24.582}, "sites": [["Zn", "2c", "1/3", "2/3", 0.25], ["Zr", "4e", 0, 0, 0.1584], ["Zr", "4f", "1/3", "2/3", 0.0554], ["N", "2a", 0, 0, 0], ["N", "4f", "1/3", "2/3", 0.6074]], "relaxed_in": "r²SCAN", "before_relaxation": {"source": "a calculated one from the Open Quantum Materials Database", "space_group": "P6_3/mmc", "cell": {"a": 3.268, "c": 24.594}, "sites": [["Zn", "2c", "1/3", "2/3", 0.25], ["Zr", "4e", 0, 0, 0.1589], ["Zr", "4f", "1/3", "2/3", 0.0554], ["N", "2a", 0, 0, 0], ["N", "4f", "1/3", "2/3", 0.6084]]}}, "values": {"formation_energy_eV_per_atom": -1.503, "energy_above_hull_meV_per_atom": 62, "cohesive_energy_eV_per_atom": 6.33, "band_gap_eV": 0.0, "states_at_fermi_level_per_eV_per_atom": 0.41, "unenhanced_sommerfeld_coefficient_mJ_per_K2_per_mol_of_atoms": 0.96, "density_g_per_cm3": 6.94, "volume_Å3_per_atom": 14.13, "magnetic_order": "none", "dimensions_of_bonding": 3, "is_polar": false, "nearest_neighbours_Å": {"Zr–N": 2.26, "Zn–Zr": 2.93}, "neighbours": {"Zn": "6 Zr at 2.93 Å and 6 Zn at 3.26 Å [anticuboctahedron]", "Zr1": "3 N at 2.26 Å, 3 Zn at 2.93 Å and 9 Zr (3 at 3.15 and 6 at 3.26 Å)", "Zr2": "6 N (3 at 2.27 and 3 at 2.32 Å) and 12 Zr (3 at 3.15, 6 at 3.26 and 3 at 3.31 Å) [ZrN₆ octahedron]", "N1": "6 Zr at 2.32 Å", "N2": "6 Zr (3 at 2.26 and 3 at 2.27 Å)"}, "lowest_mixture_of_other_formulas": [{"formula": "ZrN", "space_group": "P6_3/mmc", "share_of_atoms": 0.625, "formation_energy_eV_per_atom": -1.953, "structure_is_from": "our own calculations"}, {"formula": "Zr3Zn3N", "space_group": "Fd-3m", "share_of_atoms": 0.219, "formation_energy_eV_per_atom": -0.849, "structure_is_from": "the Materials Project"}, {"formula": "Zr3ZnN", "space_group": "Cmcm", "share_of_atoms": 0.156, "formation_energy_eV_per_atom": -1.012, "structure_is_from": "the Materials Project"}], "energy_above_that_mixture_meV_per_atom": 62}, "notes_on_the_results": {"notes": ["Through its 3 N, Zr1 shares edges with 3 Zr, and corners with 9 Zr (Zr–N–Zr 92 to 179°). Through its 6 N, Zr2 shares edges with 12 Zr, and corners with 6 Zr (Zr–N–Zr 179 to 180°). That count leaves out Zn.", "The ZrN in the mixture lies 16 meV per atom below a measured form, which is in space group Fm-3m (COD 1538058).", "No lower state came from starting with parallel or opposed spins."]}, "run_times": {"relaxation_and_ground_state": ["The learned potential PET-MAD, first guess at the structure, which DFT may not use (16 atoms): 14 s on 4 vCPUs (Intel Xeon).", "r²SCAN single point, 10 runs (16 atoms): from 7 s (49 k-points, spin-polarised) to 35 s (242 k-points, spin-polarised, light settings) on 4 vCPUs, summing to 3.1 min.", "r²SCAN single point (32 atoms, 144 k-points, spin-polarised, light settings): 4 s on one H100 GPU.", "r²SCAN single point (32 atoms, 144 k-points, spin-polarised, light settings): 27 s on 16 vCPUs (AMD EPYC).", "r²SCAN relaxation (16 atoms, 242 k-points, 5 steps): 23 s on 4 vCPUs (Intel Xeon 6975P-C).", "r²SCAN single point with band energies (16 atoms, 288 k-points, bands at 106 k-points): 19 s on 4 vCPUs (Intel Xeon 6975P-C).", "Together these used 23 vCPU-minutes and 4 s of an H100."]}}